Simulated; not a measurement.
{"formula": "La2Se5", "space_group": "Cmcm", "property": "optical response and colour of a metal", "method": {"name": "r²SCAN+rVV10", "program": "dft", "known_error": "In our tests on 21 metals, its reflectance near 633 nm missed the measured one by 4 percentage points in the median, but by 19 to 28 in copper, TiN and AuAl₂, and in an earlier test by 38 in VN."}, "notes": ["The spectrum is that of independent particles, without local fields or spin–orbit coupling. The free electrons' damping isn't calculated, but taken as 0.1 eV. The transitions between bands are smeared by 0.1 eV, and their lifetimes, which would smooth peaks and dips, are left out.", "Local fields would change ε most for light polarised perpendicular to its layers. r²SCAN+rVV10 misplaces the f levels of La, so the transitions from or to them are unreliable.", "The lowest plasmon is taken as the first energy at which ε₁ rises through zero with an ε₂ under 2, or under 5 if that zero is sharp. The strongest peak of energy loss can lie far higher."], "structure": {"cell": {"a": 4.088, "b": 42.521, "c": 4.114}, "sites": [["La", "4c", 0, 0.0985, 0.25], ["La", "4c", 0, 0.3077, 0.25], ["Se", "4c", 0, 0.1737, 0.25], ["Se", "4c", 0, 0.3806, 0.25], ["Se", "4c", 0, 0.5412, 0.25], ["Se", "4c", 0, 0.75, 0.25], ["Se", "4c", 0, 0.9587, 0.25]], "relaxed_in": "r²SCAN+rVV10", "starting_structure": "a guess, made by putting other elements into another crystal's structure, and relaxing or resizing it with learned potentials"}, "values": {"unscreened_plasma_energy_of_free_electrons_eV": 5.79, "least_unscreened_plasma_energy_over_polarisations_eV": 0.06, "polarisation_of_plasmon_and_onset": "along c", "lowest_plasmon_eV": 2.59, "interband_onset_eV": null, "width_of_clear_window_above_plasmon_eV": 0.0, "reflectance_percent": {"450 nm": 19, "550 nm": 56, "633 nm": 64, "650 nm": 65}, "permittivity_at_633_nm": {"ε1": -2.2, "ε2": 1.7}, "dip_in_reflectance": {"wavelength_nm": 460, "reflectance_percent": 18}, "interband_ε2": {"0.5 eV": 14, "0.75 eV": 4.5, "1 eV": 2.7, "1.25 eV": 2.0, "1.5 eV": 1.7, "2 eV": 1.3, "3 eV": 3.1, "5 eV": 7.8}, "plasmonic_quality_−ε1/ε2_at_633_nm": 1.3, "colour_CIELAB": {"L*": 78, "a*": 0, "b*": 43, "C*": 43}, "sunlight_absorbed_by_an_opaque_piece_percent": 42, "daylight_through_a_10_nm_film_percent": 66, "width_of_hyperbolic_range_eV": 2.13, "absorption_of_a_small_sphere_in_water_um2_per_um3": {"400 to 700 nm": 32, "700 to 1350 nm": 1.8}, "mean_interband_ε2_from_800_to_2500_nm": 3.9}, "ground_state": {"method": "r²SCAN+rVV10", "program": "dft", "energy_above_hull_meV_per_atom": 67, "magnetic_order": "none"}, "notes_on_the_results": {"notes": ["A reflectance is a flat surface's at normal incidence, and the colour is that of its mirror reflection in daylight. They and ε are means over polarisations. The film is free-standing, and the sunlight is AM1.5G. The sphere is far smaller than the wavelength, and a value for a range is a mean over photon energy. The dip is the lowest clear local minimum from 390 to 750 nm, and its place is only rough.", "The crystal is so anisotropic that the film is calculated from the whole tensor of ε, and not from its mean. The film's value is the daylight that passes through flat grains which are much wider than the wavelength, averaged over all their orientations, for unpolarised light that falls face on. A single crystal 10 nm thick would pass 52 to 78%, depending on its orientation. A film whose grains are far smaller than its thickness would pass 63%, by Bruggeman's effective medium. We haven't tested either model of the grains against a measured film, and grains of a size between them can give a value outside both.", "The free electrons' plasma energy is 5.79 eV (7.1 along a, 0.1 along b and 7.1 along c). The plasmon is given for light polarised along c, where the crystal conducts best. With the transitions between bands, the lowest plasmon lies at 2.59 eV, where that polarisation's ε₁ rises through zero and ε₂, with the free electrons' part, is 1.8. By axis, the lowest plasmons are: 2.58 eV along a, none under 8 eV along b and 2.59 eV along c.", "Up to 8 eV, the mean ε₂ of the transitions between bands has a local peak of 9.2 at 5.6 eV. For light polarised along c, the ε₂ of the transitions between bands is already over 1 at 0.3 eV, the lowest energy that is looked at, so no onset is given. It is over 1 at the plasmon, so no clear window, in which it would stay under 1, opens there.", "At 633 nm, by axis, ε is −7.5 + 2.1i along a, 8.6 + 1.0i along b and −7.7 + 2.1i along c. Depending on the polarisation, it reflects 84% along a, 24% along b and 85% along c, a contrast of 60 points by the unrounded values.", "Between 0.5 and 5 eV, a small sphere of it in water absorbs with its most prominent peak at 2.26 eV, where its cross-section for each volume is 101 μm² per μm³ and ε is −3.4 + 1.6i for the polarisation that absorbs most. The sphere's plasmon needs ε₁ near −3.5 and a small ε₂.", "From 0.3 eV, the lowest energy that is looked at, to 2.43 eV the crystal is hyperbolic: ε₁ is negative for one polarisation and positive for another, and in both larger in size than ε₂. The loss matters least at 1.08 eV, where ε is −40 + 7.1i along a, 7.9 + 0.66i along b and −40 + 7.0i along c. Its upper end is set by the negative ε₁, and just beyond it ε is −1.5 + 1.6i along c."]}, "run_times": {"this_property": ["r²SCAN+rVV10 single point with independent-particle optics (14 atoms, 180 k-points, 90-point k-mesh for the optics, 253 bands, k·p interpolation between the k-points): 2.3 min on 16 vCPUs (Intel Xeon)."]}}